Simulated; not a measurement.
{"formula": "Zr3Zn2", "space_group": "P4/mmm", "property": "Bader charges", "method": {"name": "r²SCAN, with Bader's analysis of the density", "program": "our DFT code", "known_error": "In our tests on over 100 crystals, our DFT code's and VASP's mean charges of an element differed by 0.01 e in the median, and by about 0.3 e at most, in perchlorates, where our DFT code's match a calculation with all the electrons."}, "notes": ["Sites are numbered by element in the order of the structure's list, and are given only where an element's atoms differ by 0.05 e or more.", "A Bader charge is not an oxidation state: in a salt it's usually smaller, and in an alloy it also counts how the atoms share the space.", "Our own script averages the atoms' charges, and gives any maximum of the density on a bond between two like atoms of a non-metal or metalloid to those atoms.", "Electrons between the atoms, as in an electride, count as an atom's unless the density has a maximum there."], "caution": "The crystal's structure or ground state is in some doubt; see the notes after the results.", "values": {"mean_charges_e": {"Zr": 0.75, "Zn": -1.12}, "charges_of_unlike_sites_e": {"Zr1": 1.09, "Zr2": 0.29, "Zr3": 1.09, "Zr4": 0.45, "Zn1": -1.09, "Zn2": -1.14}, "mean_basin_volumes_Å3": {"Zr": 19.0, "Zn": 20.1}}, "structure": {"cell": {"a": 3.304, "c": 17.812}, "sites": [["Zr", "1a", 0, 0, 0], ["Zr", "1d", 0.5, 0.5, 0.5], ["Zr", "2g", 0, 0, 0.1888], ["Zr", "2g", 0, 0, 0.3798], ["Zn", "2h", 0.5, 0.5, 0.0941], ["Zn", "2h", 0.5, 0.5, 0.2833]], "relaxed_in": "r²SCAN", "starting_structure": "a calculated one from the Alexandria database"}, "ground_state": {"method": "r²SCAN", "program": "our DFT code", "energy_above_hull_meV_per_atom": 14, "magnetic_order": "none"}, "notes_on_the_results": {"notes": ["The remaining notes are on the crystal's structure and ground state.", "Learned potentials relaxed some other structures of this formula and put them higher, and DFT didn't calculate them, so one may still be lower."]}, "run_times": {"this_property": ["Our DFT code, r²SCAN single point with Bader charges (10 atoms, 484 k-points): 24 s on 4 vCPUs (AMD EPYC)."]}}